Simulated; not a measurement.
{"conductor": "CuAl2 (θ phase)", "boundary": "(101)[010] symmetric tilt boundary", "disorientation_deg": 77, "guest": "Ru in place of Al", "series": ["The resistance that guests add to the (101)[010] symmetric tilt boundary of CuAl2 (θ phase)", "The resistance that Ru adds to conductors' grain boundaries"], "method": "Landauer transmission at zero bias between two semi-infinite perfect crystals, from plane-wave PAW DFT in our DFT code, in r²SCAN, PBEsol and LAK (the meta-GGA of Lebeda, Aschebrock and Kümmel), all on one structure. The junction's potential comes from a slab of 81 atoms, with about 15 Å or more of each crystal, k-points that span 38 Å or more, a Gaussian smearing of 0.1 eV and no search for lower electronic states. Each crystal's potential comes from a bulk run of its own. The plane waves fade out smoothly around 450 eV in r²SCAN, 360 eV in PBEsol and 570 eV in LAK. The conductance per area, G, is averaged over the electrons' energies at 300 K, with the atoms at rest, and is summed over 1,813 inequivalent k-points in r²SCAN, which the program refined. With G₁ and G₂ the perfect crystals' ballistic conductances, the specific resistance is 1/G − (1/G₁ + 1/G₂)/2, a formula that takes the arriving electrons' directions to be randomised. 1 fΩ m² is 10⁻¹⁵ Ω m². Those sizes and methods are of the cell with 4.34 guests per nm². The clean boundary has the same cutoffs, in its own repeat.", "structure_found_by": "The clean boundary is flat, ordered and at 0 K. 2,770 trials on interatomic potentials, ranked by the learned potential PET-MAD, proposed its forms, at the crystal's own composition. r²SCAN relaxed the best in a periodic bicrystal, whose boundaries are about 13 Å apart, and this is the lowest that ended soundly, or the simplest that ties with it. It was then set between two perfect crystals at r²SCAN's lattice, which were held at the offset of that bicrystal's grains, and r²SCAN relaxed the 21 Å between them again, in a slab with about 7 Å or more of each. At 1.08 guests per nm², a learned potential proposed the guest's sites, r²SCAN relaxed 7 of them, and the lowest sound one was taken. Each denser cell starts from that site in a smaller repeat, with no new search, so it needn't be the lowest form at its coverage, and whether it would form wasn't calculated. Every cell was relaxed as a bicrystal with guests at one of its two boundaries, whose grains could part and slide, and then between perfect crystals as the clean one was. The guests are an ordered array, and not a random one. The dilute guest had no moment over 0.1 μB, so no cell has spin.", "tests": "On 15 ordered grain boundaries in 11 conductors, 25 Å of each crystal in the slab changed the resistance by at most 0.5%. Relaxing a region about 10 Å thicker around each of those boundaries changed its resistance by at most 2%. As a second code, SIESTA with TBtrans repeated 200 of our smaller ordered boundaries in PBEsol, on the same structures and by the same formula. Of those, 95 had a guest, and 183 were drawn at random. It gave no result on 2 more. Our DFT code's whole resistance differed from SIESTA's by a median 1.3%, and by at most 20%. In seven null tests, in which the guest was the host's own atom in a shaken supercell, the resistance came within 1.5% of the clean boundary's, and our margin for a real change is twice that. Without the refined run, what the guests add in the main method moved by a median 0.2% of the clean boundary's resistance, and by at most 3%, in 51 cells of 19 cases. A null test at copper's coherent twin was then 3.6% off, so without that run the margin is 7% at a boundary that reflects under a tenth.", "lab_check": "We found no usable measurement of what a known amount of an impurity adds to a boundary's resistance. On elemental metals' clean boundaries this method missed its lab check, as in earlier studies, since real polycrystals resisted up to several times as much.", "the_dilute_site": {"about": "In r²SCAN, PBEsol and RPBE, on r²SCAN's structures, scaled to each method's lattice, at a fixed length and at 0 K. A negative energy favours the boundary over the guest's lowest such site in the bulk. In 20 tests, twice the area moved such an energy by about 0.04 eV on average (3 to 6% of the mean size), and by 0.2 eV at most. The lab check above isn't of these energies.", "sort": "in place of Al", "distance_from_the_boundary's_plane_A": 0.0, "segregation_energy_eV": {"r²SCAN": -0.53, "PBEsol": -0.56, "RPBE": -0.68}}, "by_coverage": [{"guests_per_nm2": 1.08, "guests'_spacing_along_their_rows_and_between_those_A": [9.8, 9.5], "doubts": ["Some of these results are doubtful; see the notes after them."], "results": {"r²SCAN": {"specific_resistance_fOhm_m2": 0.78, "conductance_per_fOhm_m2": 0.5543, "perfect_crystal's_ballistic_conductance_per_fOhm_m2": 0.977, "percent_of_channels_reflected": 43.3, "program's_estimate_of_the_k_sum's_error_in_the_conductance_percent": 0.8}, "PBEsol": {"specific_resistance_fOhm_m2": 0.73, "conductance_per_fOhm_m2": 0.5818, "perfect_crystal's_ballistic_conductance_per_fOhm_m2": 1.01, "percent_of_channels_reflected": 42.5, "program's_estimate_of_the_k_sum's_error_in_the_conductance_percent": 0.7}, "LAK": {"specific_resistance_fOhm_m2": 0.798, "conductance_per_fOhm_m2": 0.5426, "perfect_crystal's_ballistic_conductance_per_fOhm_m2": 0.957, "percent_of_channels_reflected": 43.3, "program's_estimate_of_the_k_sum's_error_in_the_conductance_percent": 0.8}}, "clean_boundary's_specific_resistance_fOhm_m2": {"r²SCAN": 0.669, "PBEsol": 0.637, "LAK": 0.677}, "added_resistance_fOhm_m2": {"r²SCAN": 0.112, "PBEsol": 0.093, "LAK": 0.122}, "added_as_percent_of_the_clean": {"r²SCAN": 17, "PBEsol": 15, "LAK": 18}, "agreement": "All 3 methods with a value have it raise the resistance, by 15% to 18%.", "in_r²SCAN": {"guest's_neighbours_within_1.25_times_its_shortest_bonds_A": {"Al": [2.41, 2.41, 2.51, 2.6, 2.6, 2.63], "Cu": [2.57, 2.57, 2.84, 2.99]}, "widening_over_the_clean_boundary_A": 0.06, "grains'_slide_from_the_start_A": 0.0, "largest_change_in_a_distance_under_3.5_A_from_the_start_A": 0.03, "guest's_Bader_charge_e": -2.85}, "notes_on_the_results": {"doubts": ["In r²SCAN and PBEsol and LAK this cell or the clean one lacks the second, refined self-consistent run, so their difference is less sure."]}}, {"guests_per_nm2": 4.34, "guests'_spacing_along_their_rows_and_between_those_A": [4.9, 4.7], "doubts": ["Some of these results are doubtful; see the notes after them."], "results": {"r²SCAN": {"specific_resistance_fOhm_m2": 1.34, "conductance_per_fOhm_m2": 0.422, "perfect_crystal's_ballistic_conductance_per_fOhm_m2": 0.976, "percent_of_channels_reflected": 56.8, "program's_estimate_of_the_k_sum's_error_in_the_conductance_percent": 0.7}, "PBEsol": {"specific_resistance_fOhm_m2": 1.26, "conductance_per_fOhm_m2": 0.4443, "perfect_crystal's_ballistic_conductance_per_fOhm_m2": 1.01, "percent_of_channels_reflected": 56.0, "program's_estimate_of_the_k_sum's_error_in_the_conductance_percent": 0.7}, "LAK": {"specific_resistance_fOhm_m2": 1.37, "conductance_per_fOhm_m2": 0.414, "perfect_crystal's_ballistic_conductance_per_fOhm_m2": 0.957, "percent_of_channels_reflected": 56.7, "program's_estimate_of_the_k_sum's_error_in_the_conductance_percent": 0.7}}, "clean_boundary's_specific_resistance_fOhm_m2": {"r²SCAN": 0.669, "PBEsol": 0.637, "LAK": 0.677}, "added_resistance_fOhm_m2": {"r²SCAN": 0.676, "PBEsol": 0.624, "LAK": 0.693}, "added_as_percent_of_the_clean": {"r²SCAN": 101, "PBEsol": 98, "LAK": 102}, "agreement": "All 3 methods with a value have it raise the resistance, by 98% to 102%.", "in_r²SCAN": {"guest's_neighbours_within_1.25_times_its_shortest_bonds_A": {"Al": [2.45, 2.45, 2.55, 2.6, 2.6, 2.69], "Cu": [2.57, 2.57, 2.83, 2.92]}, "widening_over_the_clean_boundary_A": 0.17, "grains'_slide_from_the_start_A": 0.01, "largest_change_in_a_distance_under_3.5_A_from_the_start_A": 0.2, "guest's_Bader_charge_e": -2.8}, "notes_on_the_results": {"doubts": ["In r²SCAN and PBEsol and LAK this cell or the clean one lacks the second, refined self-consistent run, so their difference is less sure."]}}], "the_boundary": {"about": "In r²SCAN, for the clean boundary in the periodic bicrystal. A bond joins unlike atoms within 3.2 Å. An atom is disturbed if its neighbours lie, as a root mean square, over a tenth of the shortest bond from their places in either grain. So small an energy is sensitive to the k-points. ", "lattice_constants_A": [6.001, 6.001, 4.8], "energy_J_m2": 0.232, "excess_volume_A3_per_A2": 0.16, "repeat's_area_A2": 23.1, "the_boundary's_plane_is": "a mirror", "disturbed_atoms_per_nm2": 13.0, "net_bonds_missing_per_nm2": 0.0, "shortest_distances_A": {"bicrystal": {"Al–Al": 2.66, "Al–Cu": 2.4, "Cu–Cu": 2.41}, "bulk": {"Al–Al": 2.7, "Al–Cu": 2.56, "Cu–Cu": 2.4}}}, "structure_at_4.34_guests_per_nm2": {"guest's_place_among_the_atoms_between_counted_from_0": 16, "repeat_in_the_plane_A": [[3.0007, 3.8423, 0.0], [-3.0007, 3.8423, 0.0]], "lower_crystal": {"fills_the_heights_below_A": 2.913, "vectors_A": [[3.0007, 3.8423, 0.0], [-3.0007, 3.8423, 0.0], [0.0, 2.9978, 3.7484]], "atoms_A": [["Cu", -5.994, 4.599, 7.599], ["Cu", -5.994, 6.098, 9.473], ["Al", -2.038, 3.103, 7.258], ["Al", -6.95, 3.751, 9.813], ["Al", -5.039, 2.252, 7.939], ["Al", -3.949, 4.602, 9.133]]}, "atoms_between_A": [["Al", 0.967, 3.947, 3.503], ["Cu", 0.016, 1.603, 3.838], ["Al", -2.027, 3.102, 4.197], ["Al", -0.931, 5.438, 5.382], ["Cu", 0.029, 3.088, 5.715], ["Al", 2.071, 4.589, 6.052], ["Al", -2.005, 3.088, 7.244], ["Cu", 0.039, 4.58, 7.591], ["Al", 1.004, 2.234, 7.944], ["Al", 2.101, 4.578, 9.14], ["Cu", 0.064, 6.07, 9.466], ["Al", -0.842, 3.662, 9.807], ["Al", 1.1, 2.187, 11.21], ["Cu", -2.913, 3.788, 11.305], ["Al", 0.931, 5.036, 11.693], ["Al", -1.148, 3.73, 13.354], ["Ru", -0.448, 6.182, 13.355], ["Cu", -0.118, 1.403, 13.356], ["Al", 0.93, 5.035, 15.017], ["Cu", -2.912, 3.788, 15.406], ["Al", 1.1, 2.187, 15.501], ["Al", -0.842, 3.661, 16.903], ["Cu", 0.064, 6.07, 17.245], ["Al", 2.101, 4.578, 17.57], ["Al", 1.004, 2.234, 18.767], ["Cu", 0.04, 4.58, 19.12], ["Al", -2.005, 3.089, 19.467], ["Al", 2.071, 4.589, 20.658], ["Cu", 0.03, 3.088, 20.995], ["Al", -0.93, 5.438, 21.328], ["Al", -2.026, 3.102, 22.513], ["Cu", 0.016, 1.603, 22.872], ["Al", 0.967, 3.947, 23.208]], "upper_crystal": {"fills_the_heights_above_A": 23.797, "vectors_A": [[-3.0007, -3.8423, 0.0], [3.0007, -3.8423, 0.0], [0.0, -2.9978, 3.7484]], "atoms_A": [["Cu", -2.994, 2.255, 17.238], ["Cu", -2.994, 0.757, 19.112], ["Al", -6.95, 3.751, 16.898], ["Al", -2.038, 3.103, 19.452], ["Al", -3.949, 4.602, 17.578], ["Al", -5.039, 2.252, 18.772]]}}, "run_times": ["r²SCAN relaxation between two leads, in our DFT code (57 atoms): 10 s on one H200.", "r²SCAN relaxation of a bicrystal and its third vector, in our DFT code (168 atoms): 84 s on 32 vCPUs (AMD EPYC).", "r²SCAN relaxation of a bicrystal and its third vector, in our DFT code (168 atoms): 11 s on one H200.", "r²SCAN relaxation between two leads, in our DFT code, 2 runs (57 to 228 atoms): 192 to 571 s each on 32 vCPUs (AMD EPYC, Intel Xeon).", "r²SCAN transmission in our DFT code, 2 runs (81 to 324 atoms): 75 to 362 s each on one H100.", "PBEsol transmission in our DFT code, 2 runs (81 to 324 atoms): 61 to 256 s each on one H100.", "LAK transmission in our DFT code, 2 runs (81 to 324 atoms): 101 to 448 s each on one H100.", "r²SCAN transmission in our DFT code (81 atoms): 820 s on 32 vCPUs (Intel Xeon).", "PBEsol transmission in our DFT code (81 atoms): 2,052 s on 32 vCPUs (Intel Xeon).", "LAK transmission in our DFT code (81 atoms): 1,171 s on 32 vCPUs (AMD EPYC).", "r²SCAN relaxation of a bicrystal and its third vector, in our DFT code, 2 runs (42 atoms): 17 to 33 s each on 16 vCPUs (AMD EPYC)."]}